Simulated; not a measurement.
{"formula": "PbPdNpO6", "space_group": "P-31c", "property": "refractive index and optical absorption", "method": {"name": "r²SCAN by independent particles, moved to HSE06's gap, without excitons, local fields, phonons or spin–orbit coupling", "program": "dft", "known_error": "We have no test on magnets, and in our tests on 54 other crystals with direct gaps over 1.2 eV, it missed the refractive index measured below the gap by 3% on average."}, "notes": ["In a magnet one shift for all transitions is crude, and those within an ion's own shell, which colour many such crystals, are missing. With Pb and Np, spin–orbit coupling could lower the edge by anything from almost nothing to about 1.2 eV, and no value from this spectrum is corrected for that. If p, d or f levels of Pb and Np form a band edge, spin–orbit coupling mixes them, which can brighten a weak or forbidden transition, though not one that parity forbids, and can shrink the spread between polarisations. r²SCAN misplaces the f levels of Np, so the transitions from or to them are unreliable.", "Spin–orbit coupling, which is left out, splits a partly filled f shell, and may change the gap and this spectrum markedly.", "The onsets share the error of HSE06's gap. We have no test on such magnets, and in our tests on four magnetic dioxides of actinides HSE06 missed the measured gap by 0.3 eV on average.", "The remaining notes are on the crystal's structure and ground state.", "A partly filled 5f shell has several states in r²SCAN, and a calculation can end in one that is up to 0.1 eV per atom above the lowest, with another gap and another ranking of the magnetic orders.", "The ground state's moments on neptunium are the spins alone, without the orbital moments that spin–orbit coupling brings. The real moments on neptunium, and their order, may be quite different, or they may vanish.", "r²SCAN puts the filled 5f levels of neptunium too high and the empty ones too low, so the real gap may be much wider than r²SCAN's, as it was by 1.5 to 2 eV in our tests of three dioxides.", "r²SCAN can choose the wrong magnetic order, or give one to a crystal that really has none."], "caution": "The crystal's structure or ground state is in some doubt; see the notes after the results.", "structure": {"cell": {"a": 5.339, "c": 10.902}, "sites": [["Pb", "2b", 0, 0, 0], ["Pd", "2c", "1/3", "2/3", 0.25], ["Np", "2d", "2/3", "1/3", 0.25], ["O", "12i", 0.0082, 0.3663, 0.1472]], "relaxed_in": "r²SCAN", "starting_structure": "a calculated one from the Alexandria database"}, "values": {"refractive_index_at_long_wavelengths": 2.56, "electronic_permittivity": 6.54, "refractive_index_at_589_nm": 2.86, "refractive_index_at_589_nm_by_polarisation": {"across c": 2.91, "along c": 2.76}, "birefringence_at_long_wavelengths": 0.141, "birefringence_at_589_nm": 0.15, "abbe_number": null, "onset_of_direct_absorption_at_1_per_μm_eV": 2.39, "onset_above_band_gap_eV": 0.06, "onset_of_direct_absorption_at_10_per_μm_eV": 2.64, "direct_absorption_at_589_nm_per_μm": 0, "efficiency_of_an_ideal_solar_cell_0.5_μm_thick_by_direct_absorption_percent": 14.2}, "ground_state": {"method": "r²SCAN", "program": "dft", "energy_above_hull_meV_per_atom": 45, "magnetic_order": "antiferromagnetic", "kind_of_order_is_decided_in_this_method": false}, "notes_on_the_results": {"notes": ["Every transition is moved up by 0.98 eV, which makes the least direct gap 2.36 eV, as in HSE06. The band gap in HSE06 is 2.33 eV, and without phonons nothing is absorbed between the two.", "The transition across r²SCAN's least direct gap, at Γ, is weak: its Kane energy 2|p|²/m is 0.16 eV, as a mean over polarisations (0.24 across c and 0.00 along c). That is summed over the 2 transitions within about 0.03 eV of the lowest. The first transition at that point whose mean Kane energy is 1 eV or more lies 1.46 eV higher.", "Some polarisation reaches 1 per μm at 2.37 eV, and at 2.47 eV all of them do, a spread of 0.10 eV. By axis, it is first reached at 2.37 eV across c and 2.47 eV along c.", "Up to 9 eV, the mean ε₂, smoothed by 0.1 eV, has peaks of 4.6 at 2.8 eV, 7.9 at 4.1 eV, 7.5 at 5.0 eV and 4.1 at 8.7 eV.", "The mean index rises by 0.4712 from 656 to 486 nm, for an Abbe number of 3.9, which doesn't count, since the crystal absorbs at or near those wavelengths.", "Sunlight (AM1.5G) offers 8.6 mA/cm² above the band gap of 2.33 eV, of which a film 500 nm thick on a mirror, with no reflection at its front, absorbs 7.6. With only the radiative loss of a perfect absorber with that gap, a film's efficiency would be 14.2%.", "The remaining notes are on the crystal's structure and ground state.", "The magnetic order is undecided, since the lowest states are too close to rank with confidence.", "The gap depends on the order: in r²SCAN and on the same k-points, another state, with a net moment of 1.0 μB per formula unit, has a gap that is 0.08 eV narrower."]}, "run_times": {"this_property": ["HSE06 single point with band energies, 2 runs (18 atoms, 32 k-points, bands at 1 k-point, spin-polarised): 2.9 to 3.6 min each on 16 vCPUs (Intel Xeon).", "PBEsol+U single point, 2 runs (18 atoms, 12 k-points, spin-polarised): 15 to 18 s each on 4 vCPUs (Intel Xeon).", "PBEsol+U search for the lowest filling of the orbitals (18 atoms, 12 k-points, spin-polarised, light settings): 10 s on 4 vCPUs (Intel Xeon).", "r²SCAN single point with independent-particle optics, 2 runs (18 atoms, 196 k-points, spin-polarised): 83 s (1 k-point for the optics, 58 empty bands) and 16 min (91 empty bands, k·p interpolation between the k-points) on 16 vCPUs (Intel Xeon).", "Together these used 6.4 vCPU-hours."]}}